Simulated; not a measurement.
{"formula": "Ti4Ta3", "space_group": "P2_1/m", "property": "relaxed structure and formation energy", "method": {"name": "r²SCAN", "program": "dft", "known_error": "On alloys and other crystals with few anions or none in our tests, it missed measured formation enthalpies by 0.05 eV per atom and volumes by 1.5% on average. Its competing phases and elements may have used any of our builds. Put on one zero, their energies agreed within 0.13 meV per atom in nine of ten, but about one magnetic run in fifty ended in another state."}, "notes": ["A learned potential took the relaxation's first steps, and DFT finished it. No distortion of lower symmetry was looked for, except any that an order of spins or orbitals brings, so the crystal may be unstable against one.", "The values with spin–orbit coupling rest on a further run, with no atom moved and the spins started along c. All the others leave it out.", "The hull is built from a list of measured and predicted phases of these elements, in the same method. Most of those were relaxed by a learned potential and then loosely by DFT, which in a few left the potential's cell as it was.", "In our tests the cohesive energies of 22 transition metals missed by 0.4 eV per atom on average, and a compound carries its elements' errors in proportion.", "The states at the Fermi level are averaged over about 0.1 eV.", "A label such as Ti1 counts that element's sites, in the structure's order.", "The formation energy is relative to ω-Ti (lower in r²SCAN than its usual form) and bcc Ta.", "Our list of phases has no other structure of this formula, so none was compared.", "r²SCAN can give a metal moments that are too large, or that the real one lacks, and can choose the wrong order."], "values": {"formation_energy_eV_per_atom": 0.075, "energy_above_hull_meV_per_atom": 79, "cohesive_energy_eV_per_atom": 6.01, "band_gap_eV": 0.0, "states_at_fermi_level_per_eV_per_atom": 1.17, "unenhanced_sommerfeld_coefficient_mJ_per_K2_per_mol_of_atoms": 2.75, "density_g_per_cm3": 9.86, "volume_Å3_per_atom": 17.66, "magnetic_order": "antiferromagnetic", "kind_of_order_is_decided_in_this_method": true, "net_moment_μB_per_formula_unit": 0.0, "formation_energy_with_spin_orbit_eV_per_atom": 0.07, "band_gap_with_spin_orbit_eV": 0.0, "states_at_fermi_level_with_spin_orbit_per_eV_per_atom": 1.17, "dimensions_of_bonding": 3, "is_polar": false, "nearest_neighbours_Å": {"Ta–Ta": 2.79, "Ti–Ti": 2.79}, "neighbours": {"Ti1": "7 Ti at 2.79 to 3.04 Å and 5 Ta (3 at 2.81 to 2.88 and 2 at 3.29 to 3.31 Å)", "Ti2": "7 Ti (6 at 2.80 to 2.92 and 1 at 3.38 Å) and 5 Ta at 2.80 to 3.30 Å", "Ti3": "7 Ti at 2.80 to 3.28 Å and 5 Ta (4 at 2.81 to 2.94 and 1 at 3.33 Å)", "Ti4": "7 Ti (5 at 2.81 to 2.88 and 2 at 3.28 to 3.38 Å) and 7 Ta (5 at 2.83 to 3.04 and 2 at 3.44 Å)", "Ta1": "8 Ta at 2.79 to 3.17 Å and 6 Ti (2 at 2.80 to 2.83 and 4 at 3.31 to 3.44 Å)", "Ta2": "6 Ta (3 at 2.79 to 2.93 and 3 at 3.30 to 3.48 Å) and 8 Ti at 2.81 to 3.30 Å", "Ta3": "6 Ta at 2.79 to 3.48 Å and 8 Ti at 2.81 to 3.29 Å"}, "lowest_mixture_of_other_formulas": [{"formula": "Ti", "share_of_atoms": 0.571}, {"formula": "Ta", "space_group": "P-42_1m", "share_of_atoms": 0.429, "formation_energy_eV_per_atom": -0.01, "lies_below_the_elements_reference": true, "structure_is_from": "the Materials Project"}], "energy_above_that_mixture_meV_per_atom": 79}, "structure": {"cell": {"a": 7.324, "b": 4.485, "c": 8.156, "beta": 112.67}, "sites": [["Ti", "2e", 0.0903, 0.25, 0.1005], ["Ti", "2e", 0.2432, 0.25, 0.8189], ["Ti", "2e", 0.6615, 0.25, 0.9593], ["Ti", "2e", 0.9456, 0.25, 0.3831], ["Ta", "2e", 0.3639, 0.25, 0.5317], ["Ta", "2e", 0.517, 0.25, 0.2488], ["Ta", "2e", 0.8054, 0.25, 0.6751]], "relaxed_in": "r²SCAN", "before_relaxation": {"source": "a calculated one from the Open Quantum Materials Database", "space_group": "P2_1/m", "cell": {"a": 7.277, "b": 4.53, "c": 8.072, "beta": 112.85}, "sites": [["Ti", "2e", 0.0459, 0.25, 0.1113], ["Ti", "2e", 0.1972, 0.25, 0.8295], ["Ti", "2e", 0.6173, 0.25, 0.9668], ["Ti", "2e", 0.9119, 0.25, 0.3988], ["Ta", "2e", 0.3436, 0.25, 0.5391], ["Ta", "2e", 0.4851, 0.25, 0.2523], ["Ta", "2e", 0.777, 0.25, 0.6839]]}}, "run_times": {"relaxation_and_ground_state": ["The learned potential PET-MAD, first guess at the structure, which DFT may not use (14 atoms): 18 s on 4 vCPUs (Intel Xeon).", "r²SCAN single point, 3 runs (14 atoms): from 21 s (48 k-points, spin-polarised) to 2.5 min (378 k-points, spin-polarised) on 4 vCPUs (Intel Xeon), summing to 4.5 min.", "r²SCAN single point, 70 runs: from 7 s (14 atoms, 180 k-points, light settings) to 3.3 min (28 atoms, 120 k-points, spin-polarised, light settings) on 16 vCPUs, summing to 55 min.", "r²SCAN relaxation, 13 runs: from 41 s (14 atoms, 160 k-points, spin-polarised, 9 steps) to 4.8 min (14 atoms, 160 k-points, spin-polarised, 17 steps) on 16 vCPUs, summing to 29 min.", "r²SCAN relaxation (14 atoms, 160 k-points, 11 steps): 93 s on 4 vCPUs (Intel Xeon Platinum 8375C).", "r²SCAN single point, 6 runs (spin-polarised, light settings): from 2.8 min (14 atoms, 180 k-points) to 6.9 min (28 atoms, 100 k-points) on 16 vCPUs (AMD EPYC), summing to 26 min.", "r²SCAN single point with band energies (28 atoms, 192 k-points, bands at 154 k-points, spin-polarised): 2.2 min on 16 vCPUs (AMD EPYC).", "r²SCAN single point with density of states (28 atoms, 40 k-points, 320-point k-mesh for the density of states, spin-polarised): 46 s on 16 vCPUs (AMD EPYC).", "r²SCAN+SOC single point with density of states (28 atoms, 40 k-points, 320-point k-mesh for the density of states): 4.3 min on 16 vCPUs (AMD EPYC).", "Together these used 32 vCPU-hours."]}}